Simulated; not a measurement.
{"formula": "Sr3Sc4O9", "space_group": "R3", "property": "surface energy and band edges", "of": {"face": "(0 0 0 1)", "terminations": ["Sc, with 3 O at 1.15 Å beneath it as cut", "Sc, with 3 O at 1.07 Å beneath it as cut"]}, "method": {"name": "r²SCAN on a slab", "program": "dft"}, "notes": ["Those differ slightly, which adds to the error of any difference between the runs, and can by itself fail a check.", "The cut breaks 21.5 Sc–O (2.23 to 2.29 Å) bonds per nm², for the two new faces together.", "The slab's two sides differ, so its energy and stress are their means, and any pair of numbers is in the order of the terminations.", "The slab is bare and stoichiometric. A learned potential (PET-OMat) chose its cut.", "The remaining notes are on the crystal's structure and ground state.", "The gap in r²SCAN is typically 20 to 30% too narrow, by our tests."], "caution": "Some of these results are doubtful; see the notes after them.", "structure": {"cell": {"a": 5.671, "c": 23.6}, "sites": [["Sr", "3a", 0, 0, 0], ["Sr", "3a", 0, 0, 0.1686], ["Sr", "3a", 0, 0, 0.5774], ["Sc", "3a", 0, 0, 0.3029], ["Sc", "3a", 0, 0, 0.4276], ["Sc", "3a", 0, 0, 0.7415], ["Sc", "3a", 0, 0, 0.8669], ["O", "9b", 0.0127, 0.5733, 0.0294], ["O", "9b", 0.1068, 0.3347, 0.9182], ["O", "9b", 0.1151, 0.7735, 0.4763]], "relaxed_in": "r²SCAN", "starting_structure": "a calculated one from the Alexandria database", "slab": {"atoms": 48, "thickness_A": 23.6, "surface_cell": {"a": 5.67, "b": 5.67, "gamma": 120.0}}}, "values": {"mean_surface_energy_J_per_m2": null, "ionisation_energy_eV": null, "electron_affinity_eV": null}, "ground_state": {"method": "r²SCAN", "program": "dft", "energy_above_hull_meV_per_atom": 39, "magnetic_order": "none"}, "notes_on_the_results": {"notes": ["As cut, the slab has an electric field inside, from a polar cut or from charge that passes between its sides, and it wasn't relaxed. Another termination of this face needn't have one. Such a field tilts a slab's levels, and makes its energy depend on its thickness. So its figures are unreliable, and none is given as a value."], "on_the_method": {"known_error": "None applies, since it gives no value."}}, "run_times": {"this_property": ["The learned potential PET-OMat, first guess at the structure, which DFT may not use (16 atoms): 7 s on 4 vCPUs (Intel Xeon).", "The learned potential PET-OMat, screening and relaxations of candidate slabs, 6 runs (at most 128 atoms): from 2.1 min (1 face) to 7.5 min (14 faces) on 16 vCPUs, summing to 22 min.", "r²SCAN single point, 22 runs: from 14 s (32 atoms, 32 k-points) to 12 min (144 atoms, 30 k-points, cell with vacuum) on 16 vCPUs (AMD EPYC), summing to 53 min.", "r²SCAN single point, 6 runs (16 atoms): from 12 s (4×4×4 k-mesh) to 25 s (64 k-points) on 4 vCPUs, summing to 2.1 min.", "r²SCAN single point (192 atoms, 25 k-points, cell with vacuum): 9.1 min on 32 vCPUs (AMD EPYC).", "r²SCAN single point, 2 runs (48 atoms, cell with vacuum): 28 s (16 k-points) and 97 s (100 k-points) on 16 vCPUs (AMD EPYC).", "r²SCAN relaxation in a fixed cell, 4 runs (6 k-points, cell with vacuum): from 49 s (48 atoms, 7 steps) to 78 s (80 atoms, 8 steps) on 16 vCPUs (AMD EPYC), summing to 4.2 min.", "r²SCAN single point with band energies, 2 runs (80 atoms, 8 k-points, bands at 22 k-points, cell with vacuum): 2.0 to 2.5 min each on 16 vCPUs (AMD EPYC).", "r²SCAN single point with band energies, 2 runs (16 atoms, bands at 1 k-point): 7 s (25 k-points) and 9 s (32 k-points) on 4 vCPUs (AMD EPYC).", "HSE06 single point with band energies (16 atoms, 25 k-points, bands at 4 k-points): 15 s on 16 vCPUs (AMD EPYC).", "HSE06 single point (48 atoms, 6 k-points, cell with vacuum): 13 min on 16 vCPUs (AMD EPYC).", "Together these used 31 vCPU-hours.", "These runs were for 10 cuts of its faces together."]}}